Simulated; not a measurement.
{"formula": "Mg2MnPd3", "space_group": "C2/m", "property": "Bader charges", "method": {"name": "r²SCAN, with Bader's analysis of the density", "program": "our DFT code", "known_error": "In our tests on over 100 crystals, our DFT code's and VASP's mean charges of an element differed by 0.01 e in the median, and by about 0.3 e at most, in perchlorates, where our DFT code's match a calculation with all the electrons."}, "notes": ["Sites are numbered by element in the order of the structure's list, and are given only where an element's atoms differ by 0.05 e or more.", "A Bader charge is not an oxidation state: in a salt it's usually smaller, and in an alloy it also counts how the atoms share the space.", "Our own script averages the atoms' charges, and gives any maximum of the density on a bond between two like atoms of a non-metal or metalloid to those atoms.", "Electrons between the atoms, as in an electride, count as an atom's unless the density has a maximum there.", "The remaining notes are on the crystal's structure and ground state.", "r²SCAN can give a metal moments that are too large, or that the real one lacks, and can choose the wrong order."], "caution": "The crystal's structure or ground state is in some doubt; see the notes after the results.", "values": {"mean_charges_e": {"Mg": 1.58, "Mn": 0.73, "Pd": -1.3}, "charges_of_unlike_sites_e": {"Pd1": -1.26, "Pd2": -1.15, "Pd3": -1.49}, "mean_basin_volumes_Å3": {"Mg": 5.4, "Mn": 12.4, "Pd": 23.1}}, "structure": {"cell": {"a": 8.025, "b": 4.256, "c": 10.896, "beta": 96.55}, "sites": [["Mg", "2a", 0, 0, 0], ["Mg", "2c", 0, 0, 0.5], ["Mg", "4i", 0.3288, 0, 0.3316], ["Mn", "4i", 0.3365, 0, 0.8337], ["Pd", "4i", 0.0044, 0, 0.7527], ["Pd", "4i", 0.3318, 0, 0.0828], ["Pd", "4i", 0.3356, 0, 0.5853]], "relaxed_in": "r²SCAN", "starting_structure": "a calculated one from the Alexandria database"}, "ground_state": {"method": "r²SCAN", "program": "our DFT code", "energy_above_hull_meV_per_atom": 21, "magnetic_order": "antiferromagnetic"}, "notes_on_the_results": {"notes": ["The remaining notes are on the crystal's structure and ground state.", "The crystal's relaxation began in space group P-3m1 with 12 atoms in the primitive cell, and didn't keep that symmetry.", "Against the structure on which the magnetic orders were first compared, the lowest one's relaxation strains the crystal by up to 8.1%."]}, "run_times": {"this_property": ["Our DFT code, r²SCAN single point with Bader charges (24 atoms, 288 k-points, spin-polarised): 88 s on 16 vCPUs (AMD EPYC)."]}}